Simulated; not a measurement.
{"formula": "CaMoO4", "space_group": "I4_1/a", "property": "point defect", "of": {"defect": "interstitial O"}, "method": {"name": "HSE06 supercell at one k-point, with the atoms relaxed from where r²SCAN left them after a search in PBEsol, and corrected for its size, with r²SCAN's changes of energy in a larger supercell of 144 atoms", "program": "VASP 6.6.1, with our DFT code for the band gap and the permittivities, and pydefect 0.10.1 for the correction", "known_error": "This sort of defect wasn't checked systematically, but donors' levels deeper than 0.1 eV were 0.3 eV from measured ones on average, and anion vacancies' 0.5 eV; those tests had no larger supercell and no relaxation in the hybrid."}, "notes": ["Charges from +2 to −2 were calculated, in a supercell of 60 atoms whose images lie 10.0 Å apart. There, at one mean-value k-point, away from Γ, VASP relaxed 25 defect structures with PBEsol, and then, with r²SCAN, the best at each charge that the defect held. A relaxation stops, often at its first step in the second functional, once it is predicted to gain under 4 meV more in the first or 8 meV in the second, and that gain is counted. One that runs out of steps may have up to 50 meV left. The size correction (after Kumagai and Oba) uses a static permittivity of 9.5 to 11.6 by axis.", "Each charge's spin was chosen at a k-point that splits degenerate levels, and in PBEsol unless another came close there, so a higher one may be the true one. Only its likeliest places were calculated, so a lower one may have been missed. Only the nearest neighbours are listed, so longer bonds may be left out.", "The remaining notes are on the crystal's structure and ground state.", "In a wide-gap oxide of Ti, V, Nb, Ta, Mo or W, the gap in r²SCAN is typically 0 to 15% below the measured edge of absorption, by our tests."], "caution": "Some of these results are doubtful; see the notes after them.", "values": {"host_band_gap_eV": 5.06, "stable_charges": [2, 1, 0, -2], "transition_levels": [{"charges": "+2/+1", "above_valence_band_eV": 0.66, "below_conduction_band_eV": 4.41}, {"charges": "+1/0", "above_valence_band_eV": 1.19, "below_conduction_band_eV": 3.87}, {"charges": "0/-2", "above_valence_band_eV": 3.26, "below_conduction_band_eV": 1.8}]}, "structure": {"origin_choice": 2, "cell": {"a": 5.226, "c": 11.382}, "sites": [["Ca", "4a", 0, 0.25, 0.125], ["Mo", "4b", 0, 0.25, 0.625], ["O", "16f", 0.1505, 0.0075, 0.7098]], "relaxed_in": "r²SCAN", "starting_structure": "a measured one from the Crystallography Open Database"}, "ground_state": {"method": "r²SCAN", "program": "our DFT code", "energy_above_hull_meV_per_atom": 0, "magnetic_order": "none"}, "notes_on_the_results": {"notes": ["VASP then relaxed the perfect cell and six of the defect's structures in HSE06, on the same lattice. The perfect cell's atoms moved by up to 0.02 Å, which gained 0.24 eV, and the defect's structures were given the same moves beforehand. The valence-band top is the perfect cell's highest level, moved by r²SCAN's step from its k-point to the true top. The gap of 5.06 eV is HSE06's by our DFT code on r²SCAN's structure, plus the 0.18 eV by which relaxing widened it at the cell's k-point.", "With r²SCAN, VASP also relaxed the states that are stable or nearly so in a larger supercell, of 144 atoms whose images lie 12.5 Å apart, and corrected them likewise. That changed their energies by −0.02 eV at +2, 0.00 eV at +1, −0.03 eV at 0, −0.05 eV at −1 and −0.17 eV at −2. HSE06 wasn't run in that cell, and its energies at those charges are given the same changes.", "As the Fermi level rises through the gap, the defect's charge goes from +2 to +1, then 0, then −2. (+2/+1) lies 0.66 eV above the valence-band top and 4.41 eV below the conduction-band bottom. (+1/0) lies 1.19 eV above the valence-band top and 3.87 eV below the conduction-band bottom. (0/−2) lies 3.26 eV above the valence-band top and 1.80 eV below the conduction-band bottom. It takes more than one electron at once (negative U), and there the charge −1 lies 0.15 eV higher.", "Counting from the valence-band top, the study from r²SCAN's energies, in HSE06's gap of 4.88 eV on r²SCAN's structure, has (+2/+1) at 0.35 eV; (+1/0) at 1.16 eV; (0/−2) at 3.08 eV.", "At a charge of −2, it has 2 Mo at 2.00 to 2.06 Å, 3 O at 2.35 to 2.41 Å and 1 Ca at 2.38 Å. At a charge of 0, it has 1 O at 1.45 Å. At a charge of +1, with one unpaired electron and 86% of the atoms' spin on two O, it has 1 O at 1.32 Å, and one O atom has moved 0.7 Å away from it. At a charge of +2, it has 2 O at 1.43 Å.", "The defect's own relaxation in HSE06 gained 0.26 eV at +2, 0.07 eV at +1, 0.05 eV at 0, 0.07 eV at −1 and 0.01 eV at −2.", "The following capture's numbers are only for information, and aren't settled, since one of its two states isn't counted as stable. At a charge of −1 the defect can capture an electron from the conduction-band bottom, which frees 1.95 eV. The atoms then move, by 3.9 amu^½ Å in mass-weighted distance, and give 1.88 eV to phonons, so the emission peaks at 0.07 eV. Of that relaxation, 0.36 eV is the correction for the cell's size, mostly for the ions' polarisation beyond it. The motion and its forces are only those within the cell. By the forces that set off that motion, the phonons' mean energy is 66 meV, and so the Huang–Rhys factor is 29. That makes the band 0.83 eV wide at half its height in the cold, and 0.90 eV at 300 K. The two states' parabolas cross 0.00 eV up, which is the classical barrier to capture without light. Any error in HSE06's gap passes into these energies. This capture is at the level (−1/−2), 3.11 eV above the valence-band top and 1.95 eV below the conduction-band bottom. That isn't among the levels above, since the state at a charge of −1 misses being stable by 0.15 eV where it comes nearest. In that state, with one unpaired electron and 88% of the atoms' spin on two O, it has 2 Mo at 1.94 to 2.24 Å, 1 O at 1.98 Å and 1 Ca at 2.36 Å, and one O atom has moved 0.8 Å away from it.", "In the study in r²SCAN, the last hole at a charge of +2 is bound hardly more deeply, if at all, than one that traps itself in the perfect crystal, which gains 0.41 eV with its self-interaction avoided. So it may belong or pass to the host, and that charge may not be stable. In such a compound of Mo, HSE06's gap may be too wide as well as too narrow, and the levels' depths err with it.", "The remaining notes are on the crystal's structure and ground state.", "Learned potentials relaxed some other structures of this formula and put them higher, and DFT didn't calculate them, so one may still be lower."]}, "run_times": {"this_property": ["Our DFT code, r²SCAN single point (12 atoms, 75 k-points): 8 s on 4 vCPUs (AMD EPYC).", "Our DFT code, HSE06 single point with band energies (12 atoms, 32 k-points, bands at 2 k-points): 21 s on 16 vCPUs (AMD EPYC).", "Our DFT code, r²SCAN single point with band energies (12 atoms, 128 k-points, bands at 4 k-points): 6 s on 4 vCPUs (AMD EPYC).", "Our DFT code, r²SCAN DFPT Γ-point phonons, permittivity and Born charges with their ground state (12 atoms, 75 k-points, further k-points of its own for the field's response): 16 s on 16 vCPUs (AMD EPYC).", "pydefect, finite-size charge corrections, 42 runs: 1 to 3 s each on 4 vCPUs, summing to 1.7 min.", "Its runs, timed or not, include those on the perfect crystal, and the semilocal search for the defect's structures."]}}